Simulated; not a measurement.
{"formula": "MnV(P2O7)2", "space_group": "P1", "property": "band gap and magnetic moments under pressure", "method": {"name": "r²SCAN+U (U = 1.7 eV on Mn and 1 eV on V), from cells of slightly less and more volume with the shape and atoms relaxed, at 0 K", "program": "dft", "known_error": "In our tests of r²SCAN on nine mostly stiff crystals without moments, the gap's dE/d ln V was on average 1.0 eV from the measured one and its dE/dP 7 meV per GPa, though a soft crystal's error per GPa can be many times that, and those tests say nothing of a magnet's slopes."}, "notes": ["The remaining notes are on the crystal's structure and ground state.", "In our tests on oxides, the gap in r²SCAN with a U missed measured ones by 0.5 eV on average, and was about as often too wide as too narrow.", "r²SCAN+U can choose the wrong magnetic order, or give one to a crystal that really has none."], "caution": "Some of these results are doubtful; see the notes after them.", "values": {"gap_slope_with_pressure_meV_per_GPa": null, "gap_slope_with_log_volume_eV": null, "least_direct_gap_slope_with_log_volume_eV": 2.98, "log_moment_slope_with_log_volume": 0.01, "hydrostatic_bulk_modulus_GPa": 51.4}, "structure": {"cell": {"a": 4.759, "b": 6.994, "c": 7.987, "alpha": 87.37, "beta": 88.47, "gamma": 73.11}, "sites": [["Mn", "1a", -0.0026, 0.0016, 0.0017], ["V", "1a", 0.4259, 0.544, 0.5021], ["P", "1a", 0.4498, 0.1571, 0.7668], ["P", "1a", 0.6073, 0.765, 0.1802], ["P", "1a", 0.8171, 0.7675, 0.6909], ["P", "1a", 0.9941, 0.3765, 0.2733], ["O", "1a", 0.0558, 0.7126, 0.5534], ["O", "1a", 0.0872, 0.1865, 0.1863], ["O", "1a", 0.1675, 0.1089, 0.811], ["O", "1a", 0.2546, 0.4458, 0.3284], ["O", "1a", 0.3701, 0.8104, 0.0524], ["O", "1a", 0.3796, 0.3482, 0.6524], ["O", "1a", 0.4836, 0.7443, 0.3599], ["O", "1a", 0.603, 0.6417, 0.672], ["O", "1a", 0.6279, 0.1717, 0.9162], ["O", "1a", 0.6363, 0.9933, 0.6412], ["O", "1a", 0.7892, 0.38, 0.4287], ["O", "1a", 0.7975, 0.9033, 0.1836], ["O", "1a", 0.8081, 0.5437, 0.1454], ["O", "1a", 0.9334, 0.7574, 0.8618]], "relaxed_in": "r²SCAN+U (U = 1.7 eV on Mn and 1 eV on V)", "starting_structure": "a calculated one from the Materials Project"}, "ground_state": {"method": "r²SCAN+U", "program": "dft", "energy_above_hull_meV_per_atom": 28, "band_gap_eV": 0.79, "magnetic_order": "ferromagnetic", "kind_of_order_is_decided_in_this_method": false}, "notes_on_the_results": {"notes": ["With 2% less and more volume (steps of 0.02 in ln V), and the shape and atoms relaxed, in the same magnetic order, the pressure changes by +1.03 and −1.03 GPa, which is a bulk modulus of 51.4 GPa. Each 1% of volume changes a by 0.24%, b by 0.09% and c by 0.49%, and the angles too.", "The r²SCAN+U gap changes by −57 meV when squeezed and by +66 meV when stretched. Those make no single slope. The squeezed side alone gives a dE/d ln V of 2.85 eV and the stretched side 3.29, and neither counts as a result.", "The least direct gap changes by −58 meV when squeezed and by +62 meV when stretched, so its dE/d ln V is 2.98 eV and its dE/dP is −58.0 meV per GPa.", "The integral of the spin density's size, which is 0.21 μB per atom, changes by −0.02% when squeezed and by +0.04% when stretched, so d ln m/d ln V is 0.01. The net moment doesn't change.", "The remaining notes are on the crystal's structure and ground state.", "The magnetic order is undecided, since the lowest states are too close to rank with confidence.", "The gap depends on the order: in r²SCAN+U and on the same k-points, another state, with opposed spins and no net moment, has a gap that is 0.06 eV wider."]}, "run_times": {"this_property": ["r²SCAN+U relaxation in a fixed cell, 11 runs (20 atoms, 160 k-points, spin-polarised): from 1.8 min (4 steps) to 3.5 min (8 steps) on 16 vCPUs (AMD EPYC), summing to 28 min.", "r²SCAN+U single point with band energies, 3 runs (20 atoms, 160 k-points, spin-polarised): from 48 s (bands at 72 k-points) to 59 s (bands at 64 k-points) on 16 vCPUs (AMD EPYC), summing to 2.8 min.", "Together these used 8.1 vCPU-hours."]}}